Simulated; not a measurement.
{"formula": "ZrMn4B2", "space_group": "Cmmm", "property": "relaxed structure and formation energy", "method": {"name": "r²SCAN", "program": "dft", "known_error": "On magnetic metals in our tests, it missed measured formation enthalpies by 0.08 eV per atom and volumes by 2% on average. Its competing phases and elements may have used any of our builds. Put on one zero, their energies agreed within 0.13 meV per atom in nine of ten, but about one magnetic run in fifty ended in another state."}, "notes": ["A learned potential took the relaxation's first steps, and DFT finished it. No distortion of lower symmetry was looked for, except any that an order of spins or orbitals brings, so the crystal may be unstable against one.", "The hull is built from a list of measured and predicted phases of these elements, in the same method. Most of those were relaxed by a learned potential and then loosely by DFT, which in a few left the potential's cell as it was.", "In our tests the cohesive energies of 22 transition metals missed by 0.4 eV per atom on average, and a compound carries its elements' errors in proportion.", "The states at the Fermi level are averaged over about 0.1 eV.", "A label such as Mn1 counts that element's sites, in the structure's order.", "Our list of phases has no other structure of this formula, so none was compared.", "r²SCAN can give a metal moments that are too large, or that the real one lacks, and can choose the wrong order."], "values": {"formation_energy_eV_per_atom": -0.353, "energy_above_hull_meV_per_atom": 103, "cohesive_energy_eV_per_atom": 4.78, "band_gap_eV": 0.0, "states_at_fermi_level_per_eV_per_atom": 0.39, "unenhanced_sommerfeld_coefficient_mJ_per_K2_per_mol_of_atoms": 0.92, "density_g_per_cm3": 6.78, "volume_Å3_per_atom": 11.64, "magnetic_order": "antiferromagnetic", "kind_of_order_is_decided_in_this_method": true, "net_moment_μB_per_formula_unit": 0.0, "dimensions_of_bonding": 3, "is_polar": false, "nearest_neighbours_Å": {"B–B": 1.79, "Mn–B": 2.23, "Zr–B": 2.64}, "neighbours": {"Zr": "8 B at 2.64 Å, 8 Mn (4 at 2.87 and 4 at 2.95 Å) and 4 Zr (2 at 3.40 and 2 at 3.61 Å)", "Mn1": "2 B at 2.29 Å, 8 Mn (4 at 2.48, 2 at 2.64 and 2 at 2.69 Å) and 2 Zr at 2.87 Å", "Mn2": "2 B at 2.23 Å (99° apart), 8 Mn (4 at 2.48, 2 at 2.60 and 2 at 2.69 Å) and 2 Zr at 2.95 Å", "B": "1 B at 1.79 Å, 4 Mn (2 at 2.23 and 2 at 2.29 Å) and 4 Zr at 2.64 Å"}, "lowest_mixture_of_other_formulas": [{"formula": "Mn", "share_of_atoms": 0.571}, {"formula": "ZrB2", "space_group": "P6/mmm", "share_of_atoms": 0.429, "formation_energy_eV_per_atom": -1.063, "structure_is_from": "the Materials Project"}], "energy_above_that_mixture_meV_per_atom": 103}, "structure": {"cell": {"a": 3.403, "b": 13.27, "c": 3.609}, "sites": [["Zr", "2a", 0, 0, 0], ["Mn", "4i", 0, 0.326, 0], ["Mn", "4j", 0, 0.1761, 0.5], ["B", "4j", 0, 0.4325, 0.5]], "relaxed_in": "r²SCAN", "before_relaxation": {"source": "a calculated one from the Alexandria database", "space_group": "Cmmm", "cell": {"a": 3.409, "b": 13.142, "c": 3.386}, "sites": [["Zr", "2a", 0, 0, 0], ["Mn", "4i", 0, 0.3221, 0], ["Mn", "4j", 0, 0.1755, 0.5], ["B", "4j", 0, 0.4299, 0.5]]}}, "notes_on_the_results": {"notes": ["The formation energy is relative to ω-Zr (lower in r²SCAN than its usual form), antiferromagnetic δ-Mn (lower in r²SCAN than its usual form) and α-rhombohedral B."]}, "run_times": {"relaxation_and_ground_state": ["The learned potential PET-OMat, first guess at the structure, which DFT may not use (7 atoms): 14 s on 4 vCPUs (AMD EPYC).", "r²SCAN single point, 30 runs: from 10 s (7 atoms, 400 k-points, light settings) to 66 s (14 atoms, 200 k-points, spin-polarised, light settings) on 4 vCPUs (Intel Xeon), summing to 14 min.", "r²SCAN single point, 19 runs (spin-polarised): from 5 s (14 atoms, 225 k-points, light settings) to 30 s (14 atoms, 200 k-points, light settings) on 16 vCPUs, summing to 4.4 min.", "r²SCAN relaxation, 12 runs (spin-polarised): from 10 s (7 atoms, 512 k-points, 7 steps) to 75 s (14 atoms, 288 k-points, 8 steps) on 16 vCPUs, summing to 5.5 min.", "r²SCAN single point with band energies (14 atoms, 528 k-points, bands at 270 k-points, spin-polarised): 41 s on 16 vCPUs (Intel Xeon).", "Together these used 3.8 vCPU-hours."]}}